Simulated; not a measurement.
{"formula": "K2Ca2(CO3)3", "space_group": "R3", "property": "Bader charges", "method": {"name": "r²SCAN, with Bader's analysis of the density", "program": "our DFT code", "known_error": "In our tests on over 100 crystals, our DFT code's and VASP's mean charges of an element differed by 0.01 e in the median, and by about 0.3 e at most, in perchlorates, where our DFT code's match a calculation with all the electrons."}, "notes": ["A Bader charge is not an oxidation state: in a salt it's usually smaller, and in an alloy it also counts how the atoms share the space.", "Our own script averages the atoms' charges, and gives any maximum of the density on a bond between two like atoms of a non-metal or metalloid to those atoms.", "The remaining notes are on the crystal's structure and ground state.", "The gap in r²SCAN is typically 20 to 30% too narrow, by our tests."], "values": {"mean_charges_e": {"K": 0.88, "Ca": 1.66, "C": 2.33, "O": -1.34}, "mean_basin_volumes_Å3": {"K": 19.6, "Ca": 11.7, "C": 3.2, "O": 15.4}}, "structure": {"cell": {"a": 13.024, "c": 8.598}, "sites": [["K", "3a", 0, 0, 0], ["K", "9b", 0.0175, 0.4361, 0.7522], ["Ca", "3a", 0, 0, 0.4236], ["Ca", "9b", 0.0603, 0.6033, 0.3038], ["C", "9b", 0.141, 0.668, 0.9262], ["C", "9b", 0.1945, 0.474, 0.4108], ["O", "9b", 0.0042, 0.7286, 0.1714], ["O", "9b", 0.0364, 0.2404, 0.7752], ["O", "9b", 0.0735, 0.8538, 0.3718], ["O", "9b", 0.1615, 0.0673, 0.6064], ["O", "9b", 0.1623, 0.0836, 0.2345], ["O", "9b", 0.2013, 0.7453, 0.515]], "relaxed_in": "r²SCAN", "starting_structure": "a measured one from the Crystallography Open Database"}, "ground_state": {"method": "r²SCAN", "program": "our DFT code", "energy_above_hull_meV_per_atom": 7, "magnetic_order": "none"}, "run_times": {"this_property": ["Our DFT code, r²SCAN single point with Bader charges (32 atoms, 5×5×5 k-mesh): 23 s on 16 vCPUs (AMD EPYC)."]}}